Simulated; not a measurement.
{"formula": "Na2U2SnSe6", "space_group": "C2/m", "property": "band gap", "method": {"name": "HSE06, without phonons or spin–orbit coupling", "program": "dft", "known_error": "We have no test on such magnets, and in our tests on four magnetic dioxides of actinides HSE06 missed the measured gap by 0.3 eV on average."}, "notes": ["The least direct gap is taken within one spin.", "HSE06's band edges were sought on its k-mesh, at points where the ground state's bands lie at or near their edges, and where its own levels pointed to a narrower gap. So a place that symmetry doesn't fix is usually taken from those bands, and is only rough.", "HSE06 with spin–orbit coupling isn't set up here for magnets.", "Spin–orbit coupling, which is left out, splits a partly filled f shell, and may change this gap markedly.", "Coordinates of k are in the reciprocal axes of the conventional cell.", "The remaining notes are on the crystal's structure and ground state.", "A partly filled 5f shell has several states in r²SCAN, and a calculation can end in one that is up to 0.1 eV per atom above the lowest, with another gap and another ranking of the magnetic orders.", "The ground state's moments on uranium are the spins alone, without the orbital moments that spin–orbit coupling brings. The real moments on uranium, and their order, may be quite different, or they may vanish.", "r²SCAN puts the filled 5f levels of uranium too high and the empty ones too low, which can close a gap, and then makes its magnetic order unreliable.", "The ground state's two gaps alone don't show whether spin–orbit coupling has inverted the bands.", "r²SCAN+rVV10 can give a metal moments that are too large, or that the real one lacks, and can choose the wrong order."], "caution": "Some of these results are doubtful; see the notes after them.", "structure": {"cell": {"a": 7.241, "b": 12.656, "c": 7.127, "beta": 108.95}, "sites": [["Na", "4g", 0, 0.1596, 0], ["U", "4h", 0, 0.3345, 0.5], ["Sn", "2c", 0, 0, 0.5], ["Se", "4i", 0.2747, 0, 0.2645], ["Se", "8j", 0.247, 0.1758, 0.7314]], "relaxed_in": "r²SCAN+rVV10", "starting_structure": "a calculated one from the Alexandria database"}, "values": {"band_gap_eV": 1.74, "gap_type": "indirect", "valence_top_at": "near k = (0.11, 0.33, 0.19)", "conduction_bottom_at": "zone-boundary point k = (0, 1, 0)", "least_direct_gap_eV": 1.81, "least_direct_gap_at": "near k = (0.11, 0.33, 0.19)", "band_gap_with_spin_orbit_eV": null}, "ground_state": {"method": "r²SCAN+rVV10", "program": "dft", "energy_above_hull_meV_per_atom": 19, "band_gap_eV": 0.0, "band_gap_with_spin_orbit_eV": 0.08, "magnetic_order": "ferromagnetic", "kind_of_order_is_decided_in_this_method": false}, "notes_on_the_results": {"notes": ["Both edges belong to the majority spin.", "HSE06's state is the lower of two that were found with the d or f orbitals filled differently, by 54 meV per atom.", "The structure was relaxed as a metal's, since r²SCAN+rVV10 leaves it no gap.", "The remaining notes are on the crystal's structure and ground state.", "The magnetic order is undecided, since the lowest states are too close to rank with confidence."]}, "run_times": {"this_property": ["HSE06 single point with band energies (11 atoms, 60 k-points, bands at 14 k-points, spin-polarised): 29 min on 16 vCPUs (Intel Xeon).", "HSE06 single point with band energies (11 atoms, 60 k-points, bands at 14 k-points, spin-polarised): 64 min on 32 vCPUs (Intel Xeon).", "PBEsol+U single point, 2 runs (11 atoms, 8 k-points, spin-polarised): 15 s to 2.6 min each on 4 vCPUs (Intel Xeon).", "PBEsol+U search for the lowest filling of the orbitals (11 atoms, 8 k-points, spin-polarised, light settings): 5.3 min on 4 vCPUs (Intel Xeon).", "Together these used 43 vCPU-hours."]}}